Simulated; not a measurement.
{"fragment": "CH3C(C)CH", "formula": "C4H4", "face": "θ-CuAl₂(101)", "about": "Part of a network of reactions for the thermal atomic layer deposition of CuAl2 on itself. The slab was cut from the crystal at rev-vdW-DF2's lattice (a = 6.044, c = 4.870 Å), and is 6.3 Å thick, with its lowest 42% of atoms held and Al and Cu outermost. In rev-vdW-DF2 its surface energy is 20% above that of the lowest face that was tried, (001), at chemical potentials midway between those of the film's equilibria with its two neighbouring solids. In rev-vdW-DF2's tests of this slab with Cl, CO and an adatom, a finer k-mesh than the energies' moved an energy of adsorption by up to 0.03 eV (2.5%), a wider cell (where the site was the same) by 0.01 eV (1.1%), and more held layers by 0.11 eV (10.4%), where the percentages are of those energies' mean size. By rev-vdW-DF2's static energies this ending would take up more Al even at the film's Al-poor limit, so a lone fragment here binds to a face that would probably be partly covered. The film is taken to be this form of the crystal, though it may grow in another, or be amorphous.", "method": "Plane-wave PAW DFT. rev-vdW-DF2 made the structures and vibrations, from starts that learned potentials proposed, and r²SCAN+rVV10, optB88-vdW and RPBE are single points on those structures. optB88-vdW is close kin to rev-vdW-DF2, so their agreement shows little, and RPBE has no dispersion, so it binds large fragments too weakly. A star marks what is adsorbed. Each fragment is alone in its cell on a clean face, where a film that grows is crowded and rough. Energies are electronic, with no zero-point energy unless they say so. The slab is Al48Cu24, with its lowest 30 atoms held, in a cell of 1.41 nm² by 22.5 Å, with a dipole correction. Its k-mesh is 2×2 shifted for structures and 3×3 shifted for energies, which are extrapolated from a Gaussian smearing of 0.2 eV. Each energy had a search for lower electronic states. rev-vdW-DF2's also tested for a magnet, and the other methods have spin only where it found one. Free molecules and solids were relaxed in rev-vdW-DF2 too, in cells and meshes of their own, and each method has one cutoff for them and the slab. Atoms count as bonded within 1.22 times the sum of their covalent radii plus 0.1 Å, and hollows of different stacking aren't told apart. Wavenumbers are with the slab held still, so by the reduced mass the stretch of a bond to one of its atoms is too low, by up to about half where that atom is much the lighter.", "search": "The learned potential PET-MAD relaxed 112 starts, which were made by docking it at random sites. It then tried 64 changes to the lowest. Another learned potential relaxed 144 more starts. DFT relaxed 5 of the proposed structures.", "known_errors": ["Against 9 binding energies of H, O and small molecules on Ru, Rh and Ir, derived from measurements, the mean absolute error was 0.33 eV (29% of the mean size) in rev-vdW-DF2, 0.49 (43%) in r²SCAN+rVV10, 0.33 (29%) in optB88-vdW and 0.29 (25%) in RPBE. In rev-vdW-DF2, all of them were too strong. RPBE's error is mostly that of NH₃ and two alkanes, which it binds too weakly or not at all. In rev-vdW-DF2, 7 differences between them of over 0.2 eV (0.61 on average) were 25% off, and 100% had the right sign. So rev-vdW-DF2 missed our pass mark (0.2 eV and 25%, with differences under 50% off and 85% right in sign). Trends between faces are barely tested. No measured case had a halogen, a precursor or a large ligand, or was on Mo or a compound.", "A random 75 early fragments were searched again, about three times as hard and from another seed. In rev-vdW-DF2 that found a state over 0.1 eV lower (3% of a mean formation energy) in 6 of them, by at most 0.8 eV. The larger ones among them had had about 50 to 65 starts on PET-MAD, where later ones have 112."], "first_starts_that_became_something_else_on_PET-MAD": {"cyclo[C(CH3)CCH]*": 18}, "formation_energy_eV": {"reaction": "4 CH4(g) → CH3C(C)CH* + 6 H2(g)", "rev-vdW-DF2": 4.48, "r²SCAN+rVV10": 4.95, "optB88-vdW": 4.38, "RPBE": 5.76, "range": "1.38 eV, 28% of their mean size (0.57 eV without RPBE)", "signs": "agree"}, "in_rev-vdW-DF2": {"bonded": "C to 3 Al; C to 1 Al and 1 Cu", "bonds_to_the_slab_Å": {"C1–Al(s)": [2.0, 2.03, 2.1], "C3–Al(s)": [1.97], "C3–Cu(s)": [2.16]}, "own_bonds_Å": {"C1–C2": 1.46, "C2–C3": 1.4, "C3–H4": 1.1, "C2–C5": 1.51, "C5–H6": 1.1, "C5–H7": 1.1, "C5–H8": 1.1}, "bader_charge_e": -2.61, "bader_charges_e": {"C1": -1.83, "C2": -0.02, "C3": -0.81, "H4": 0.02, "C5": 0.01, "H6": 0.01, "H7": -0.0, "H8": 0.02}, "work_function_eV": {"clean": 4.6, "with_it": 4.33}, "d_band_centre_of_the_bonded_atoms_when_clean_eV": -3.3, "largest_move_of_a_slab_atom_Å": 0.65, "wavenumbers_cm-1": "70 155 182 249 294 340 393 545 581 651 800 871 977 991 1063 1227 1324 1340 1414 1427 2898 2955 3012 3021", "poses_and_their_eV_above_it_on_the_structures_mesh": [["C to 3 Al; C to 1 Al and 1 Cu", 0.0], ["C to 3 Al and 1 Cu; C to 1 Al and 1 Cu", 0.22], ["C to 3 Al; C to 1 Al and 1 Cu", 0.28], ["C to 3 Al; C to 2 Al and 1 Cu", 0.42], ["C to 2 Al and 1 Cu; C to 1 Cu; C to 1 Al and 1 Cu", 0.56]], "structure_Å": "C1 0.00 0.00 0.14; C2 0.95 0.12 1.24; C3 2.04 0.99 1.25; H4 2.63 1.03 2.17; C5 0.69 -0.75 2.45; H6 1.46 -0.63 3.23; H7 0.64 -1.82 2.17; H8 -0.30 -0.50 2.88; Al(s) 0.91 -0.15 -1.75; Al(s) -1.14 1.56 -0.40; Al(s) -1.10 -1.68 -0.12; Cu(s) 3.07 -0.22 -0.21; Al(s) 1.94 2.44 -0.08"}, "run_times": ["a search for a fragment's poses with the learned potential PET-MAD (80 atoms): 1,219 s on 16 vCPUs (Intel Xeon).", "relaxations with a learned potential, and not DFT (80 atoms): 21 s on one shared H100.", "rev-vdW-DF2 relaxation of a slab, 6 runs (72 to 80 atoms): 53 to 169 s each on 16 vCPUs (AMD EPYC, Intel Xeon).", "rev-vdW-DF2 single point on a slab, with a search for lower electronic states, 3 runs (72 to 80 atoms): 18 to 771 s each on 16 vCPUs (AMD EPYC, Intel Xeon).", "r²SCAN+rVV10 single point on a slab, with a search for lower electronic states, 2 runs (72 to 80 atoms): 152 to 289 s each on 16 vCPUs (Intel Xeon).", "optB88-vdW single point on a slab, with a search for lower electronic states, 2 runs (72 to 80 atoms): 28 to 41 s each on 16 vCPUs (AMD EPYC).", "RPBE single point on a slab, with a search for lower electronic states, 2 runs (72 to 80 atoms): 21 to 28 s each on 16 vCPUs (AMD EPYC).", "rev-vdW-DF2 force constants of an adsorbate by finite differences in the DFT code, 2 runs (80 atoms): 272 to 413 s each on 16 vCPUs (AMD EPYC)."]}